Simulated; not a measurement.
{"formula": "Sn7GeO16", "space_group": "Immm", "property": "relaxed structure and formation energy", "method": {"name": "r²SCAN", "program": "dft", "known_error": "On oxides and halides in our tests, it missed measured formation enthalpies by 0.07 eV per atom and volumes by 1% on average. Its competing phases and elements may have used one too. Put on one zero, their energies agreed within 0.13 meV per atom in nine of ten, but about one magnetic run in fifty ended in another state."}, "notes": ["A learned potential took the relaxation's first steps, and DFT finished it. No distortion of lower symmetry was looked for, except any that an order of spins or orbitals brings, so the crystal may be unstable against one.", "The values with spin–orbit coupling rest on a further run, with no atom moved. All the others leave it out.", "The hull is built from a list of measured and predicted phases of these elements, in the same method. Most of those were relaxed by a learned potential and then loosely by DFT, which in a few left the potential's cell as it was.", "A label such as Sn1 counts that element's sites, in the structure's order.", "The formation energy is relative to grey Sn, diamond Ge and O₂ molecules.", "Our list of phases has no other structure of this formula, so none was compared.", "The gap of an oxide of Zn, Cd, In or tetravalent Sn in r²SCAN is often half the real one."], "caution": "Some of these results are doubtful; see the notes after them.", "structure": {"cell": {"a": 6.671, "b": 6.682, "c": 12.634}, "sites": [["Sn", "2a", 0, 0, 0], ["Sn", "4i", 0, 0, 0.2544], ["Sn", "4j", 0.5, 0, 0.1233], ["Sn", "4j", 0.5, 0, 0.3765], ["Ge", "2c", 0.5, 0.5, 0], ["O", "4e", 0.3035, 0, 0], ["O", "4f", 0.2051, 0.5, 0], ["O", "8l", 0, 0.1872, 0.3849], ["O", "8l", 0, 0.1944, 0.1268], ["O", "8m", 0.3064, 0, 0.2491]], "relaxed_in": "r²SCAN", "before_relaxation": {"source": "an ordered model of a disordered alloy, made by putting other elements into a structure from the Materials Project or the Crystallography Open Database and relaxing it with the learned potential PET-OMat", "space_group": "Immm", "cell": {"a": 6.778, "b": 6.794, "c": 12.788}, "sites": [["Sn", "2a", 0, 0, 0], ["Sn", "4i", 0, 0, 0.2542], ["Sn", "4j", 0.5, 0, 0.1234], ["Sn", "4j", 0.5, 0, 0.3765], ["Ge", "2c", 0.5, 0.5, 0], ["O", "4e", 0.3043, 0, 0], ["O", "4f", 0.2037, 0.5, 0], ["O", "8l", 0, 0.1865, 0.3846], ["O", "8l", 0, 0.1937, 0.1267], ["O", "8m", 0.3071, 0, 0.2492]]}}, "values": {"formation_energy_eV_per_atom": -1.843, "energy_above_hull_meV_per_atom": 20, "cohesive_energy_eV_per_atom": 4.85, "band_gap_eV": 1.75, "density_g_per_cm3": 6.84, "volume_Å3_per_atom": 11.73, "magnetic_order": "none", "formation_energy_with_spin_orbit_eV_per_atom": -1.836, "band_gap_with_spin_orbit_eV": 1.75, "dimensions_of_bonding": 3, "is_polar": false, "nearest_neighbours_Å": {"Ge–O": 1.92, "Sn–O": 2.02}, "neighbours": {"Sn1, Sn2, Sn3 and Sn4": "6 O at 2.02 to 2.09 Å [SnO₆ octahedron, angles 74 to 104°]", "Ge": "6 O (4 at 1.92 and 2 at 1.97 Å) [GeO₆ octahedron, angles 81 to 99°]", "O1 and O5": "3 Sn at 2.02 to 2.06 Å", "O2 and O3": "1 Ge at 1.92 to 1.97 Å and 2 Sn at 2.07 to 2.09 Å", "O4": "3 Sn (1 at 2.04, 1 at 2.06 and 1 at 2.07 Å)"}, "shortest_distances_of_other_pairs_Å": {"Sn–Ge": 3.1, "Sn–Sn": 3.11}, "lowest_mixture_of_other_formulas": [{"formula": "SnO2", "space_group": "P4_2/mnm", "share_of_atoms": 0.875, "formation_energy_eV_per_atom": -1.869, "structure_is_from": "the Materials Project"}, {"formula": "GeO2", "space_group": "P4_2/mnm", "share_of_atoms": 0.125, "formation_energy_eV_per_atom": -1.818, "structure_is_from": "the Materials Project"}], "energy_above_that_mixture_meV_per_atom": 20}, "notes_on_the_results": {"notes": ["Through its 6 O, Sn1 shares edges with 2 Sn, and corners with 8 Sn (Sn–O–Sn 128 to 130°). Through its 6 O, Sn2 shares edges with 1 Sn and 1 Ge, and corners with 8 Sn (Sn–O–Sn 124 to 131°). Through their 6 O, Sn3 and Sn4 each share edges with 2 Sn, and corners with 6 Sn (Sn–O–Sn 124 to 131°) and 2 Ge. Through its 6 O, Ge shares edges with 2 Sn, and corners with 8 Sn.", "No moments survive from a start with parallel spins.", "Whether the band gap is direct is left open, since the calculated cell is nearly 4 copies of a smaller one, whose bands it folds together."]}, "run_times": {"relaxation_and_ground_state": ["The learned potential PET-MAD, first guess at the structure, which DFT may not use (24 atoms): 20 s on 4 vCPUs (Intel Xeon).", "r²SCAN single point, 3 runs (24 atoms): from 5 s (3×3×3 k-mesh) to 13 s (128 k-points) on 4 vCPUs (AMD EPYC), summing to 28 s.", "r²SCAN relaxation (24 atoms, 32 k-points, 4 steps): 7 s on 16 vCPUs (AMD EPYC).", "r²SCAN single point with band energies (24 atoms, 32 k-points, bands at 60 k-points): 12 s on 16 vCPUs (AMD EPYC).", "r²SCAN single point with band energies (24 atoms, 32 k-points, bands at 4 k-points): 7 s on 4 vCPUs (AMD EPYC).", "r²SCAN+SOC single point with band energies (24 atoms, 3×3×3 k-mesh, bands at 8 k-points): 15 s on 16 vCPUs (AMD EPYC).", "Together these used 13 vCPU-minutes."]}}